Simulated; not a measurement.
{"formula": "Sr3Mn2O6", "space_group": "I4/mmm", "property": "dielectric response", "method": {"name": "r²SCAN+U (U = 1.7 eV on Mn) finite displacements for the vibrations and the Born charges, by forces and Berry phases, and HSE06 perturbation theory for the electronic permittivity, at 0 K, in its magnetic order and averaged over that order's domains", "program": "dft", "known_error": "In our tests of this method on magnetic insulators in which HSE06 gave a value, most of them with a U, the electronic permittivity was typically 5% from the measured one (12 crystals, whose mean errors reached 10%), and the static one typically 7% (15, many measured at room temperature, whose mean errors reached 21%)."}, "notes": ["Perturbation theory here doesn't take r²SCAN with spin, so the electronic permittivity is HSE06's, on the same structure.", "The indices and the reflectance, at normal incidence, hold well below the gap and above the vibrations, and the polarisability is by Clausius and Mossotti's relation. A single permittivity is a mean over directions, and the single index and the reflectance follow from the mean electronic permittivity. The principal indices are listed lowest first, and the birefringence is their spread.", "Tensors have x along a and y in the plane of a and b, and a Born tensor is that of the atom at its site's listed position, with a row for each direction of the field. An element's sites are numbered in the structure's order.", "The listed frequencies are harmonic, at Γ and transverse, with each degenerate set given once. Stability away from Γ wasn't calculated.", "The remaining notes are on the crystal's structure and ground state.", "In our tests on oxides, the gap in r²SCAN with a U missed measured ones by 0.5 eV on average, and was about as often too wide as too narrow.", "r²SCAN+U can choose the wrong magnetic order, or give one to a crystal that really has none."], "caution": "Some of these results are doubtful; see the notes after them.", "structure": {"cell": {"a": 3.807, "c": 20.427}, "sites": [["Sr", "2a", 0, 0, 0], ["Sr", "4e", 0, 0, 0.1843], ["Mn", "4e", 0, 0, 0.4029], ["O", "4e", 0, 0, 0.3045], ["O", "8g", 0, 0.5, 0.0839]], "relaxed_in": "r²SCAN+U (U = 1.7 eV on Mn)", "starting_structure": "a calculated one from the Alexandria database"}, "values": {"static_permittivity": 16.0, "electronic_permittivity": 4.39, "ionic_permittivity": 11.6, "refractive_index": 2.1, "principal_refractive_indices": [2.025, 2.13, 2.13], "birefringence": 0.106, "reflectance_below_the_gap": 0.125, "electronic_polarisability_Å3_per_formula_unit": 18.8, "static_permittivity_tensor": [[17.9, 0, 0], [0, 17.9, 0], [0, 0, 12.0]], "electronic_permittivity_tensor": [[4.54, 0, 0], [0, 4.54, 0], [0, 0, 4.1]], "born_charges_e": [{"site": "Sr1", "mean": 2.46, "tensor": [[2.18, 0, 0], [0, 2.18, 0], [0, 0, 3.03]]}, {"site": "Sr2", "mean": 2.5, "tensor": [[2.39, 0, 0], [0, 2.39, 0], [0, 0, 2.71]]}, {"site": "Mn", "mean": 3.64, "tensor": [[4.55, 0, 0], [0, 4.55, 0], [0, 0, 1.83]]}, {"site": "O1", "mean": -2.39, "tensor": [[-1.94, 0, 0], [0, -1.94, 0], [0, 0, -3.29]]}, {"site": "O2", "mean": -2.49, "tensor": [[-4.44, 0, 0], [0, -1.65, 0], [0, 0, -1.39]]}], "infrared_active_frequencies_cm-1": [111, 168, 180, 217, 228, 355, 366, 519, 546], "permittivity_that_each_adds": [1.24, 0.65, 2.61, 0.98, 0.88, 2.7, 0.64, 0.36, 1.5], "other_optical_frequencies_cm-1": [95, 157, 176, 197, 204, 249, 256, 361, 409, 546, 560], "highest_polar_longitudinal_frequency_cm-1": 731}, "ground_state": {"method": "r²SCAN+U", "program": "dft", "energy_above_hull_meV_per_atom": 27, "magnetic_order": "antiferromagnetic"}, "notes_on_the_results": {"notes": ["Of the 11.6 that the ions add to the mean permittivity, 2.70 comes from the vibration at 355 cm⁻¹ (kinetic energy 74% O and 24% Mn), 2.61 from that at 180 cm⁻¹ (45% Sr, 33% O and 22% Mn) and 1.50 from that at 546 cm⁻¹ (92% O). The lowest vibration that adds 0.1 or more is at 111 cm⁻¹ (91% Sr), and adds 1.24. The polar vibrations' mean frequency, weighted by what each adds and taken over inverse squares, is 205 cm⁻¹.", "The lowest optical vibration's kinetic energy is 72% Sr and 19% Mn, and the highest one's 86% O and 13% Mn.", "Where the gap without exact exchange is narrow or closed, as it is here, HSE06's electronic permittivity can be far off.", "Whether it has a gap depends on its magnetic state, since it is a metal in at least one other that was tried.", "The structure's symmetry forbids piezoelectricity.", "For comparison, the crystal was relaxed again and calculated wholly in PBEsol, with a U of 3.9 eV on Mn. Its volume there is 1.3% smaller. Its gap on the k-mesh is then 1.10 eV. That gives a mean electronic permittivity of 5.34 and a static one of 18.1, with the lowest vibration at 93 cm⁻¹. That relaxation, and any run in PBEsol with phonons or Berry phases, count in this record's times, but not in its values.", "The remaining notes are on the crystal's structure and ground state.", "Another structure of this formula, one built by analogy with a form of Sr₃Co₂O₆, in space group R-3c, lies 23 meV per atom below the crystal.", "In rougher runs, whose k-points may differ, another magnetic order lies only 1.7 meV per Mn above the one that is given, and has a gap in r²SCAN+U that is about 0.8 eV narrower."]}, "run_times": {"this_property": ["r²SCAN+U finite-difference Γ-point phonons with their ground state (22 atoms, 72 k-points, spin-polarised): 3.6 min on 16 vCPUs (Intel Xeon).", "r²SCAN+U single point with Berry-phase polarisation, 15 runs (22 atoms, 7×7×7 k-mesh, spin-polarised): 20 s to 3.2 min each on 16 vCPUs, summing to 18 min.", "HSE06 single point (22 atoms, 32 k-points, spin-polarised): 2.6 min on 16 vCPUs (AMD EPYC).", "HSE06 DFPT permittivity and Born charges with their ground state (22 atoms, 32 k-points, further k-points of its own for the field's response, spin-polarised): 3.0 min on 32 vCPUs (AMD EPYC).", "PBEsol+U single point, 4 runs (22 atoms, spin-polarised): from 12 s (36 k-points) to 17 s (24 k-points, light settings) on 4 vCPUs (Intel Xeon), summing to 59 s.", "PBEsol+U single point (22 atoms, 128 k-points, spin-polarised): 14 s on 16 vCPUs (Intel Xeon).", "PBEsol+U search for the lowest filling of the orbitals, 2 runs (22 atoms, 15 k-points, spin-polarised, light settings): 12 to 15 s each on 4 vCPUs (Intel Xeon).", "PBEsol+U relaxation (22 atoms, 36 k-points, spin-polarised, 7 steps): 14 s on 16 vCPUs (Intel Xeon).", "PBEsol+U single point with band energies, 2 runs (22 atoms, 128 k-points, spin-polarised): 20 s (bands at 21 k-points) and 33 s (bands at 64 k-points) on 16 vCPUs (Intel Xeon).", "PBEsol+U DFPT Γ-point phonons, permittivity and Born charges with their ground state (22 atoms, 72 k-points, further k-points of its own for the field's response, spin-polarised): 4.5 min on 16 vCPUs (Intel Xeon).", "Together these used 9.8 vCPU-hours."]}}